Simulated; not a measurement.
{"formula": "BiCr2GeO8", "space_group": "Cmmm", "property": "Bader charges", "method": {"name": "r²SCAN+U (U = 1 eV on Cr), with Bader's analysis of the density", "program": "our DFT code", "known_error": "In our tests on over 100 crystals, our DFT code's and VASP's mean charges of an element differed by 0.01 e in the median, and by about 0.3 e at most, in perchlorates, where our DFT code's match a calculation with all the electrons."}, "notes": ["Sites are numbered by element in the order of the structure's list, and are given only where an element's atoms differ by 0.05 e or more.", "A Bader charge is not an oxidation state: in a salt it's usually smaller, and in an alloy it also counts how the atoms share the space.", "Our own script averages the atoms' charges, and gives any maximum of the density on a bond between two like atoms of a non-metal or metalloid to those atoms.", "Electrons between the atoms, as in an electride, count as an atom's unless the density has a maximum there.", "The values leave out spin–orbit coupling.", "The remaining notes are on the crystal's structure and ground state.", "r²SCAN+U can choose the wrong magnetic order, or give one to a crystal that really has none."], "caution": "The crystal's structure or ground state is in some doubt; see the notes after the results.", "structure": {"cell": {"a": 6.428, "b": 6.461, "c": 6.112}, "sites": [["Bi", "2a", 0, 0, 0], ["Cr", "4l", 0, 0.5, 0.2634], ["Ge", "2d", 0, 0, 0.5], ["O", "4g", 0.3197, 0, 0], ["O", "4h", 0.3028, 0, 0.5], ["O", "8n", 0, 0.1973, 0.2732]], "relaxed_in": "r²SCAN+U (U = 1 eV on Cr)", "starting_structure": "a calculated one from the Alexandria database"}, "values": {"mean_charges_e": {"Bi": 2.67, "Cr": 2.01, "Ge": 2.56, "O": -1.16}, "charges_of_unlike_sites_e": {"O1": -1.14, "O2": -1.11, "O3": -1.19}, "mean_basin_volumes_Å3": {"Bi": 12.2, "Cr": 7.4, "Ge": 6.1, "O": 11.7}}, "ground_state": {"method": "r²SCAN+U", "program": "our DFT code", "energy_above_hull_meV_per_atom": 103, "magnetic_order": "ferromagnetic"}, "notes_on_the_results": {"notes": ["The remaining notes are on the crystal's structure and ground state.", "The crystal comes out as a metal with its U, which suits insulators: a U favours moments, and an order of charges or orbitals that would open a gap can be missed."]}, "run_times": {"this_property": ["Our DFT code, r²SCAN+U single point with Bader charges (12 atoms, 768 k-points, spin-polarised): 58 s on 16 vCPUs (Intel Xeon)."]}}